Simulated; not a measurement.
{"formula": "SbAsSe3", "space_group": "P2_1/m", "property": "surface energy and band edges", "of": {"face": "(0 1 2)", "termination": "Se, with Se at 0.24 Å and Sb at 0.72 Å beneath it as cut"}, "method": {"name": "r²SCAN+rVV10 on a slab, with HSE06 for the band edges that are marked so", "program": "dft", "known_error": "In our tests on ten faces, ionisation energies were on average 0.4 eV off in HSE06 and 0.8 in r²SCAN, and up to 1.1 and 1.7 too low (MgO), and seven faces' affinities 0.3 and 0.4 eV off on average, and up to 0.9 and 1.2; the surface energy is untested."}, "notes": ["Layers, chains or molecules can stay where the learned potential left them, with forces under the limit, so the outer atoms' moves are unsure.", "The cut breaks 4.9 Sb–Se (2.81 to 2.96 Å) and 2.5 As–Se (2.69 Å) bonds per nm², for the two new faces together.", "The slab is bare and stoichiometric. A learned potential (PET-OMat) chose its cut and starting positions, from which r²SCAN+rVV10 relaxed it, with its middle held. A reconstruction may have been missed.", "The values leave out spin–orbit coupling."], "caution": "Some of these results are doubtful; see the notes after them.", "values": {"surface_energy_J_per_m2": 0.15, "ionisation_energy_eV": 5.21, "electron_affinity_eV": 4.87, "ionisation_energy_hse06_eV": 5.32, "electron_affinity_hse06_eV": 4.76, "gap_at_face_eV": 0.34, "tensile_surface_stress_averaged_over_directions_N_per_m": -0.5, "outer_atoms_move_out_from_slab_middle_A": {"Se": 0.62}}, "structure": {"cell": {"a": 6.014, "b": 3.999, "c": 10.818, "beta": 87.35}, "sites": [["Sb", "2e", 0.2708, 0.25, 0.4328], ["As", "2e", 1.0042, 0.25, 0.8567], ["Se", "2e", 0.625, 0.25, 0.7427], ["Se", "2e", 0.764, 0.25, 1.0446], ["Se", "2e", 0.8611, 0.25, 0.3755]], "relaxed_in": "r²SCAN+rVV10", "starting_structure": "a calculated one from the Alexandria database", "slab": {"atoms": 60, "thickness_A": 19.3, "surface_cell": {"a": 6.01, "b": 13.45, "gamma": 87.9}}}, "ground_state": {"method": "r²SCAN+rVV10", "program": "dft", "energy_above_hull_meV_per_atom": 102, "magnetic_order": "none"}, "notes_on_the_results": {"notes": ["Relaxing moves Se atoms by up to 1.9 Å, so the values are of a face that has rearranged, and may no longer end as it was cut.", "The surface energy isn't converged with thickness: a thinner slab gives 0.25 J/m².", "Another cut of this face gives 0.24 J/m².", "The remaining notes are on the crystal's structure and ground state.", "The crystal's relaxation moved far from the starting structure.", "Another structure of this formula, one from Alexandria in space group Pnma, lies 88 meV per atom below the crystal.", "In r²SCAN+rVV10, a gap as narrow as this crystal's is often half the real one, or less."]}, "run_times": {"this_property": ["The learned potential PET-OMat, first guess at the structure, which DFT may not use (10 atoms): 16 s on 4 vCPUs (AMD EPYC).", "The learned potential PET-OMat, screening and relaxations of candidate slabs, 3 runs (at most 128 atoms): from 76 s (1 face) to 6.2 min (14 faces) on 16 vCPUs, summing to 9.1 min.", "r²SCAN+rVV10 relaxation in a fixed cell, 6 runs (8 k-points, cell with vacuum): from 71 s (40 atoms, 10 steps) to 3.9 min (80 atoms, 14 steps) on 16 vCPUs (AMD EPYC), summing to 12 min.", "r²SCAN+rVV10 single point, 14 runs: from 9 s (10 atoms, 165 k-points) to 4.8 min (80 atoms, 32 k-points, cell with vacuum) on 16 vCPUs (AMD EPYC), summing to 14 min.", "r²SCAN+rVV10 single point with band energies, 3 runs (bands at 17 k-points, cell with vacuum): from 1.9 min (60 atoms, 15 k-points) to 3.0 min (80 atoms, 8 k-points) on 16 vCPUs (AMD EPYC), summing to 7.0 min.", "r²SCAN+rVV10 single point with band energies, 2 runs (10 atoms, bands at 1 k-point): 8 s (72 k-points) and 8 s (80 k-points) on 4 vCPUs (AMD EPYC).", "HSE06 single point with band energies (10 atoms, 72 k-points, bands at 6 k-points): 51 s on 16 vCPUs (AMD EPYC).", "HSE06 single point, 3 runs (6 k-points, cell with vacuum): from 3.1 min (40 atoms) to 6.9 min (50 atoms) on 16 vCPUs (AMD EPYC), summing to 14 min.", "Together these used 15 vCPU-hours.", "These runs were for 4 cuts of its faces together."]}}